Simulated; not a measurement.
{"formula": "C11H8Fe2O8S3", "space_group": "P-1", "property": "electric field gradients and quadrupole couplings", "method": {"name": "r²SCAN+rVV10", "program": "dft", "known_error": "In our tests on 74 crystals, 83 quadrupole couplings of various elements lay typically 10% from the measured ones, and within 25% four times in five, though small ones can be far off."}, "notes": ["The gradients are for atoms at rest. Vzz is the tensor's principal value of largest size. A coupling is the size of eQVzz/h, for the isotope's tabulated quadrupole moment Q (Stone, IAEA, INDC(NDS)-0833, 2021). A site's number counts its element's sites in the structure's order.", "Our tests had no ²H. Where water or a CH₃, NH₃ or NH₄ group turns, a measured coupling is an average, and can be far smaller.", "The remaining notes are on the crystal's structure and ground state.", "In a crystal of molecules, the gap in r²SCAN+rVV10 was typically 35 to 45% narrower than by G₀W₀ in our tests."], "caution": "Some of these results are doubtful; see the notes after them.", "structure": {"cell": {"a": 7.662, "b": 7.879, "c": 14.376, "alpha": 96.22, "beta": 103.34, "gamma": 104.95}, "sites": [["Fe", "2i", 0.2142, 0.1009, 0.2616], ["Fe", "2i", 0.2589, 0.8433, 0.1481], ["H", "2i", 0.1325, 0.6377, 0.4502], ["H", "2i", 0.124, 0.2844, 0.6547], ["H", "2i", 0.1851, 0.757, 0.5717], ["H", "2i", 0.2335, 0.4109, 0.5773], ["H", "2i", 0.342, 0.2629, 0.638], ["H", "2i", 0.3237, 0.8217, 0.865], ["H", "2i", 0.3708, 0.7381, 0.5193], ["H", "2i", 0.4916, 0.2829, 0.122], ["C", "2i", 0.0285, 1.0003, 0.7614], ["C", "2i", 0.0293, 0.6919, 0.1119], ["C", "2i", 0.1782, 0.2411, 0.174], ["C", "2i", 0.2289, 0.7501, 0.5048], ["C", "2i", 0.2239, 0.9484, 0.047], ["C", "2i", 0.2447, 0.926, 0.3472], ["C", "2i", 0.2725, 0.2799, 0.3587], ["C", "2i", 0.2573, 0.3531, 0.6429], ["C", "2i", 0.2753, 0.6073, 0.7496], ["C", "2i", 0.3895, 0.7112, 0.1045], ["C", "2i", 0.4056, 0.7593, 0.8274], ["O", "2i", 0.1174, 0.4082, 0.9087], ["O", "2i", 0.1144, 0.597, 0.7098], ["O", "2i", 0.1498, 0.3335, 0.1197], ["O", "2i", 0.1857, 0.071, 0.7761], ["O", "2i", 0.2046, 0.0181, 0.9806], ["O", "2i", 0.3125, 0.3983, 0.4213], ["O", "2i", 0.3647, 0.4918, 0.725], ["O", "2i", 0.4747, 0.6303, 0.0743], ["S", "2i", 0.2216, 0.9552, 0.4616], ["S", "2i", 0.2833, 0.7448, 0.2952], ["S", "2i", 0.487, 0.0769, 0.2402]], "relaxed_in": "r²SCAN+rVV10", "starting_structure": "a measured one from the Crystallography Open Database"}, "values": {"sites": {"Fe1": {"Vzz_1e21_V_per_m2": 1.85, "asymmetry": 0.66}, "Fe2": {"Vzz_1e21_V_per_m2": -4.09, "asymmetry": 0.77}, "H1": {"Vzz_1e21_V_per_m2": 2.7, "asymmetry": 0.04, "isotope": "2H", "quadrupole_coupling_size_MHz": 0.186, "highest_NQR_line_MHz": 0.142}, "H2": {"Vzz_1e21_V_per_m2": 2.8, "asymmetry": 0.09, "isotope": "2H", "quadrupole_coupling_size_MHz": 0.194, "highest_NQR_line_MHz": 0.149}, "H3": {"Vzz_1e21_V_per_m2": 2.75, "asymmetry": 0.05, "isotope": "2H", "quadrupole_coupling_size_MHz": 0.19, "highest_NQR_line_MHz": 0.144}, "H4": {"Vzz_1e21_V_per_m2": 2.75, "asymmetry": 0.1, "isotope": "2H", "quadrupole_coupling_size_MHz": 0.19, "highest_NQR_line_MHz": 0.147}, "H5": {"Vzz_1e21_V_per_m2": 2.78, "asymmetry": 0.09, "isotope": "2H", "quadrupole_coupling_size_MHz": 0.192, "highest_NQR_line_MHz": 0.149}, "H6": {"Vzz_1e21_V_per_m2": 2.77, "asymmetry": 0.01, "isotope": "2H", "quadrupole_coupling_size_MHz": 0.191, "highest_NQR_line_MHz": 0.144}, "H7": {"Vzz_1e21_V_per_m2": 2.8, "asymmetry": 0.04, "isotope": "2H", "quadrupole_coupling_size_MHz": 0.194, "highest_NQR_line_MHz": 0.147}, "H8": {"Vzz_1e21_V_per_m2": 2.75, "asymmetry": 0.01, "isotope": "2H", "quadrupole_coupling_size_MHz": 0.19, "highest_NQR_line_MHz": 0.143}, "C1": {"Vzz_1e21_V_per_m2": -6.59, "asymmetry": 0.15}, "C2": {"Vzz_1e21_V_per_m2": -6.7, "asymmetry": 0.13}, "C3": {"Vzz_1e21_V_per_m2": -6.86, "asymmetry": 0.05}, "C4": {"Vzz_1e21_V_per_m2": 2.81, "asymmetry": 0.08}, "C5": {"Vzz_1e21_V_per_m2": -6.6, "asymmetry": 0.06}, "C6": {"Vzz_1e21_V_per_m2": 4.43, "asymmetry": 0.78}, "C7": {"Vzz_1e21_V_per_m2": -6.66, "asymmetry": 0.08}, "C8": {"Vzz_1e21_V_per_m2": 5.01, "asymmetry": 0.05}, "C9": {"Vzz_1e21_V_per_m2": 3.33, "asymmetry": 0.98}, "C10": {"Vzz_1e21_V_per_m2": -6.77, "asymmetry": 0.04}, "C11": {"Vzz_1e21_V_per_m2": 2.22, "asymmetry": 0.72}, "O1": {"Vzz_1e21_V_per_m2": 1.44, "asymmetry": 0.91, "Vzz_axis": "at 87° to its shortest bond (to C)", "isotope": "17O", "quadrupole_coupling_size_MHz": 0.89, "highest_NQR_line_MHz": 0.239}, "O2": {"Vzz_1e21_V_per_m2": -14.9, "asymmetry": 0.04, "Vzz_axis": "at 89° to its shortest bond (to C)", "isotope": "17O", "quadrupole_coupling_size_MHz": 9.24, "highest_NQR_line_MHz": 2.77}, "O3": {"Vzz_1e21_V_per_m2": -1.48, "asymmetry": 0.74, "Vzz_axis": "towards a neighbouring C", "isotope": "17O", "quadrupole_coupling_size_MHz": 0.917, "highest_NQR_line_MHz": 0.253}, "O4": {"Vzz_1e21_V_per_m2": 1.45, "asymmetry": 0.43, "Vzz_axis": "at 90° to its shortest bond (to C)", "isotope": "17O", "quadrupole_coupling_size_MHz": 0.897, "highest_NQR_line_MHz": 0.26}, "O5": {"Vzz_1e21_V_per_m2": 1.03, "asymmetry": 0.59, "Vzz_axis": "at 90° to its shortest bond (to C)", "isotope": "17O", "quadrupole_coupling_size_MHz": 0.636, "highest_NQR_line_MHz": 0.18}, "O6": {"Vzz_1e21_V_per_m2": -1.2, "asymmetry": 0.57, "Vzz_axis": "towards a neighbouring C", "isotope": "17O", "quadrupole_coupling_size_MHz": 0.744, "highest_NQR_line_MHz": 0.211}, "O7": {"Vzz_1e21_V_per_m2": 15.3, "asymmetry": 0.38, "Vzz_axis": "at 34° to its shortest bond (to C)", "isotope": "17O", "quadrupole_coupling_size_MHz": 9.45, "highest_NQR_line_MHz": 2.76}, "O8": {"Vzz_1e21_V_per_m2": -2.01, "asymmetry": 0.42, "Vzz_axis": "towards a neighbouring C", "isotope": "17O", "quadrupole_coupling_size_MHz": 1.25, "highest_NQR_line_MHz": 0.362}, "S1": {"Vzz_1e21_V_per_m2": 17.2, "asymmetry": 0.71, "isotope": "33S", "quadrupole_coupling_size_MHz": 28.8, "highest_NQR_line_MHz": 15.6}, "S2": {"Vzz_1e21_V_per_m2": 10.9, "asymmetry": 0.27, "isotope": "33S", "quadrupole_coupling_size_MHz": 18.3, "highest_NQR_line_MHz": 9.26}, "S3": {"Vzz_1e21_V_per_m2": 15.8, "asymmetry": 0.73, "isotope": "33S", "quadrupole_coupling_size_MHz": 26.5, "highest_NQR_line_MHz": 14.4}}}, "ground_state": {"method": "r²SCAN+rVV10", "program": "dft", "energy_above_hull_meV_per_atom": 298, "magnetic_order": "none"}, "notes_on_the_results": {"notes": ["By Löwdin's projections, O2's p orbital along the axis of Vzz holds 1.81 electrons, and the two across it 1.47 each on average; O7's p orbital along the axis of Vzz holds 1.27 electrons, and the two across it 1.70 each on average; O8's p orbital along the axis of Vzz holds 1.58 electrons, and the two across it 1.47 each on average. These counts move charge from anions to cations, so they compare only between sites with like neighbours, and to about 0.03 electron. In our tests such counts followed large changes of a gradient, but not always those of about 10%.", "Where the asymmetry is near 1, Vzz's sign and axis say little.", "The remaining notes are on the crystal's structure and ground state.", "Its volume ends 10% smaller than in the measured structure from which it began. The calculation leaves out thermal and zero-point expansion."]}, "run_times": {"this_property": ["r²SCAN+rVV10 single point with electric field gradients (64 atoms, 64 k-points): 97 s on 16 vCPUs (Intel Xeon).", "r²SCAN+rVV10 single point (64 atoms, 64 k-points): 2.2 min on 16 vCPUs (Intel Xeon).", "Together these used 62 vCPU-minutes."]}}